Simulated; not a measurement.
{"formula": "TaFeOsAl", "space_group": "F-43m", "property": "band gap", "method": {"name": "HSE06, without phonons or spin–orbit coupling, but for the values that name the coupling", "program": "dft", "known_error": "In our tests on eight compounds of Cr, Fe, Co or Ni without moments, HSE06's gap was always wider than the measured one, by 0.5 to 2.3 eV, about as much as it lay above plain r²SCAN's."}, "notes": ["In our tests on eight semiconductors of Ru or Ir, HSE06's gaps were 0.3 eV wider than measured on average, and r²SCAN's were the nearer in six.", "The change that spin–orbit coupling makes to the gap is from HSE06 made self-consistent with it.", "The remaining notes are on the crystal's structure and ground state.", "r²SCAN puts the magnetic metals Cr, Fe and Co too low in energy beside many of their compounds, so one that has been made can seem unstable, most of all where that element is among its competing phases."], "structure": {"cell": {"a": 6.056}, "sites": [["Ta", "4a", 0, 0, 0], ["Fe", "4c", 0.25, 0.25, 0.25], ["Os", "4d", 0.75, 0.75, 0.75], ["Al", "4b", 0.5, 0.5, 0.5]], "relaxed_in": "r²SCAN", "starting_structure": "a calculated one from the Open Quantum Materials Database"}, "values": {"band_gap_eV": 1.18, "gap_type": "indirect", "valence_top_at": "Γ", "conduction_bottom_at": "X", "least_direct_gap_eV": 1.49, "least_direct_gap_at": "X", "band_gap_with_spin_orbit_eV": 1.14, "least_direct_gap_with_spin_orbit_eV": 1.45}, "ground_state": {"method": "r²SCAN", "program": "dft", "energy_above_hull_meV_per_atom": 7, "band_gap_eV": 0.43, "band_gap_with_spin_orbit_eV": 0.43, "magnetic_order": "none"}, "run_times": {"this_property": ["HSE06 single point with band energies (4 atoms, 7×7×7 k-mesh, bands at 2 k-points): 6 s on 16 vCPUs (AMD EPYC).", "HSE06 single point (4 atoms, 4×4×4 k-mesh): 4 s on 16 vCPUs (AMD EPYC).", "HSE06+SOC single point (4 atoms, 4×4×4 k-mesh): 10 s on 16 vCPUs (AMD EPYC).", "Together these used 5.3 vCPU-minutes."]}}